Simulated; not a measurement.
{"formula": "Sr2Al6O11", "space_group": "Pnnm", "property": "point defect", "of": {"defect": "interstitial O"}, "method": {"name": "r²SCAN supercell at one k-point, searched from several starting structures in PBEsol, corrected for its size, and set against HSE06's band edges", "program": "VASP 6.6.1, with our DFT code for the band edges and the permittivity, and pydefect 0.10.1 for the correction"}, "notes": ["Charges from +2 to −2 were calculated, in a supercell of 152 atoms whose images lie 9.7 Å apart. There, at one mean-value k-point, away from Γ, VASP relaxed 54 defect structures with PBEsol, and then, with r²SCAN, the best at each charge that the defect held. A relaxation stops, often at its first step in the second functional, once it is predicted to gain under 4 meV more in the first or 8 meV in the second, and that gain is counted. One that runs out of steps may have up to 50 meV left. The size correction (after Kumagai and Oba) uses a static permittivity of 9.9 to 11.2 by axis.", "Each charge's spin was chosen at a k-point that splits degenerate levels, and in PBEsol unless another came close there, so a higher one may be the true one. Only its likeliest places were calculated, so a lower one may have been missed. Only the nearest neighbours are listed, so longer bonds may be left out.", "The remaining notes are on the crystal's structure and ground state.", "The gap in r²SCAN is typically 20 to 30% too narrow, by our tests."], "caution": "Some of these results are doubtful; see the notes after them.", "structure": {"cell": {"a": 4.883, "b": 21.936, "c": 8.404}, "sites": [["Sr", "4g", 0.0392, 0.1545, 0], ["Sr", "4g", 0.3818, 0.6386, 0], ["Al", "2a", 0, 0, 0], ["Al", "2c", 0, 0.5, 0], ["Al", "4e", 0, 0, 0.3331], ["Al", "8h", 0.0085, 0.4256, 0.321], ["Al", "8h", 0.1191, 0.286, 0.2054], ["O", "4g", 0.062, 0.2966, 0], ["O", "4g", 0.3294, 0.4551, 0], ["O", "4g", 0.3267, 0.0558, 0], ["O", "8h", 0.0033, 0.6537, 0.3187], ["O", "8h", 0.0246, 0.7843, 0.2629], ["O", "8h", 0.1504, 0.9513, 0.163], ["O", "8h", 0.1773, 0.5482, 0.1583]], "relaxed_in": "r²SCAN", "starting_structure": "a measured one from the Crystallography Open Database"}, "values": {"stable_charges": null, "transition_levels": null, "formation_energy_with_fermi_level_at_valence_band_top_eV": null, "formation_energy_with_fermi_level_in_mid_gap_eV": null}, "ground_state": {"method": "r²SCAN", "program": "our DFT code", "energy_above_hull_meV_per_atom": 0, "magnetic_order": "none"}, "notes_on_the_results": {"notes": ["The band edges are HSE06's, by our DFT code, 5.9 eV apart. Aligned by the mean electrostatic potential, HSE06's valence-band top lies 0.83 eV below r²SCAN's, and its conduction-band bottom 0.16 eV above r²SCAN's, whose gap is 4.95 eV with the supercell's settings. Unless it is said below, a deep level stays put while those edges move, so its depth changes by that edge's shift.", "The defect's levels aren't settled, since at a charge of +2 a run didn't finish or didn't settle.", "The study goes on without counting those runs of the defect, so none of the numbers below is settled. That leaves no calculated state at a charge of +2, though one there may be stable. It may lie far lower, so any formation energy below may be far too high, and any charge beyond those that were calculated is a guess. As the Fermi level rises through the gap, the defect's charge goes from +1 to 0, then −1, then −2. (+1/0) lies 1.06 eV above the valence-band top and 4.87 eV below the conduction-band bottom. (0/−1) lies 2.52 eV above the valence-band top and 3.41 eV below the conduction-band bottom. (−1/−2) lies 2.82 eV above the valence-band top and 3.11 eV below the conduction-band bottom.", "At a charge of −2, it has 2 Al at 1.80 to 1.85 Å and 2 Sr at 2.49 Å. At a charge of −1, with one unpaired electron and 91% of the atoms' spin on two O, it has 1 O at 2.02 Å, 2 Al at 2.03 Å and 1 Sr at 2.47 Å, and one O atom has moved 0.9 Å away from it. At a charge of 0, it has 1 O at 1.53 Å. At a charge of +1, with one unpaired electron and 84% of the atoms' spin on two O, it has 1 O at 1.35 Å.", "Formation energy, not settled: 1.72 eV with the Fermi level in mid-gap (1.25 eV at the valence-band top and −4.22 eV at the conduction-band bottom), under the conditions of growth that favour the defect most, with a chemical potential, counted from the element at 0 K, of −1.10 eV for O, in equilibrium with O₂ gas at 1000 K and 1 bar. Under the conditions that favour it least, it costs 4.43 eV more. Where the energy is below zero, the defect would form until it had moved the Fermi level.", "At a charge of −1 the defect can capture an electron from the conduction-band bottom, which frees 3.11 eV. Its luminescence isn't settled, since its levels aren't, so these numbers are only for information. The atoms then move, by 7.5 amu^½ Å in mass-weighted distance, and give 2.41 eV to phonons, so the emission peaks at 0.70 eV. Of that relaxation, 0.25 eV is the correction for the cell's size, mostly for the ions' polarisation beyond it. The motion and its forces are only those within the cell. By the forces that set off that motion, the phonons' mean energy is 68 meV, and so the Huang–Rhys factor is 36. That makes the band 0.95 eV wide at half its height in the cold, and 1.03 eV at 300 K. The two states' parabolas cross 0.05 eV up, which is the classical barrier to capture without light. Any error in HSE06's gap passes into these energies.", "At a charge of +2 and −2 at least one starting structure didn't settle, or rearranged the whole cell, and is left out."], "on_the_method": {"known_error": "This sort of defect wasn't checked systematically, but donors' levels deeper than 0.1 eV were 0.4 eV from measured ones on average, and anion vacancies' 0.6 eV; formation energies were 0.5 eV off for Schottky and Frenkel pairs, nearly all in halides, and a like calculation of neutral oxygen vacancies was 0.8 eV off."}}, "run_times": {"this_property": ["Our DFT code, r²SCAN single point (76 atoms, 12 k-points): 35 s on 4 vCPUs (Intel Xeon 6975P-C).", "Our DFT code, HSE06 single point with band energies (76 atoms, 8 k-points, bands at 4 k-points): 5.3 min on 32 vCPUs (AMD EPYC).", "Our DFT code, r²SCAN single point with band energies (76 atoms, 24 k-points, bands at 4 k-points): 20 s on 16 vCPUs (AMD EPYC).", "Our DFT code, r²SCAN DFPT Γ-point phonons, permittivity and Born charges with their ground state (76 atoms, 12 k-points, further k-points of its own for the field's response): 8.7 min on 16 vCPUs (AMD EPYC).", "pydefect, finite-size charge corrections, 38 runs: 2 to 4 s each on 4 vCPUs, summing to 1.7 min.", "Its runs, timed or not, include those on the perfect crystal, and any on an element, but not those behind its hull of competing phases."]}}